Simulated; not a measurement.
{"material": "amorphous Ti₀.₆Zn₀.₄O₁.₃₇N₀.₁₅ on GaN", "family": "amorphous insulators on GaN and silicon carbide", "design": {"channel": "GaN", "host": "Ti", "guest": "Zn", "share": 0.4, "nitrogen": 0.1}, "what": "one cell of amorphous Ti₀.₆Zn₀.₄O₁.₃₇N₀.₁₅", "formula": "Ti27Zn18N6O63", "method": "Quenched from the melt with the learned potential PET-MAD, which also gave the vibrations, and relaxed with its cell in r²SCAN (our DFT code). The gap with vibrations is from one snapshot, so its difference from the gap at rest is noisy. A gap is at Γ. It passes over one filled level for every 20 anions, and up to as many empty ones that are spread over fewer than ten atoms. The optical permittivity is from r²SCAN in VASP.", "check_against_measurements": {"summary": "Barriers for holes were compared with 18 photoemission values from three groups, mostly of simple oxides on GaN. A change of insulator within one group's values was 0.63 eV off, against 1.03 eV for predicting no change, but among the metal oxides alone it was hardly better than predicting no change. Barriers for electrons failed the same check (1.6 eV off, no better than no change), and oxynitrides, the interface's own dipole and the other properties are unchecked.", "properties": {"barrier for holes": {"bar": "missed, with an error in a change of 0.63 eV, where 0.5 was allowed and predicting no change gives 1.03", "least_change_taken_as_resolved": "0.65 eV"}}, "failed": {"barrier for electrons": "an error in a change of 1.63 eV, against a bar of 0.50 and 1.60 for predicting no change"}}, "known_limit": "Against 12 measured cases on GaN and SiC, ten of this method's conduction edges were within about 0.8 eV, as often high as low. MgO's was about 3 eV too low, and that of an oxide of Al and Ti 1.5 eV too high. So a change in the barrier for electrons between insulators was no better than predicting none.", "caveats": ["By our own rule, a cell is partly crystallised if its cations' strongest Bragg peak is over half a perfect crystal's. Glassy ones have 0.15 to 0.4 of it, and some lie between.", "The hybrid's gaps of these glasses can miss those of real films by about 2 eV either way. Silica's is 9.9 eV against a measured 8.9 (Afanas'ev and Stesmans, 2000), and MgO's barriers on GaN are 2.3 eV for holes and 0.1 for electrons, against a measured 1.2 and 2.8 (Supardan and colleagues, 2019)."], "quench_ps": 14.7, "partly_crystallised": false, "density_g_cm3": 4.046, "optical_permittivity_zz": 4.559, "gap_ev": {"r2scan": 2.922, "hse06": 3.98, "dielectric_dependent_pbe0": 4.47, "dielectric_dependent_pbe0_with_vibrations": 4.576}, "cations": {"Ti": {"anions_around": 5.296, "median_bond_angstrom": 1.927}, "Zn": {"anions_around": 4.0, "median_bond_angstrom": 1.963}}, "largest_force_left_ev_angstrom": 0.028, "structure_from_learned_potential": {"lattice_angstrom": [[11.409, 0.0, 0.0], [0.0, 11.409, 0.0], [0.0, 0.0, 11.409]], "sites_fractional": [["Ti", 0.8695, 0.11, 0.3109], ["O", 0.0952, 0.148, 0.0755], ["O", 0.8122, 0.2588, 0.7251], ["O", 0.7534, 0.4831, 0.2284], ["O", 0.582, 0.8441, 0.3206], ["O", 0.2427, 0.5956, 0.5214], ["Ti", 0.3496, 0.2267, 0.1877], ["Ti", 0.9558, 0.3542, 0.4667], ["O", 0.2861, 0.3061, 0.0457], ["Zn", 0.639, 0.9614, 0.6159], ["O", 0.1556, 0.2454, 0.791], ["O", 0.3753, 0.4199, 0.8097], ["Zn", 0.5491, 0.7964, 0.153], ["Zn", 0.5665, 0.2572, 0.0355], ["O", 0.1977, 0.8094, 0.8776], ["O", 0.5156, 0.6355, 0.1901], ["O", 0.2703, 0.3829, 0.5674], ["Zn", 0.6198, 0.5182, 0.1194], ["O", 0.415, 0.8999, 0.1279], ["O", 0.878, 0.6807, 0.1743], ["Ti", 0.7091, 0.6409, 0.8597], ["Ti", 0.4757, 0.5942, 0.3413], ["O", 0.9257, 0.4457, 0.0739], ["O", 0.2217, 0.3092, 0.3024], ["Ti", 0.0309, 0.0937, 0.531], ["Ti", 0.2999, 0.5344, 0.6589], ["O", 0.0302, 0.1156, 0.3648], ["N", 0.8682, 0.9505, 0.2971], ["O", 0.4307, 0.8393, 0.8999], ["O", 0.4873, 0.5409, 0.5905], ["O", 0.3756, 0.1948, 0.6789], ["O", 0.1854, 0.5609, 0.7531], ["O", 0.6265, 0.2835, 0.8846], ["O", 0.4585, 0.1431, 0.0928], ["Ti", 0.2269, 0.4284, 0.4106], ["Zn", 0.2014, 0.1798, 0.9441], ["O", 0.6621, 0.3192, 0.4417], ["O", 0.0685, 0.4564, 0.4169], ["O", 0.8071, 0.9, 0.6446], ["Ti", 0.6698, 0.473, 0.5395], ["Ti", 0.2333, 0.2418, 0.6481], ["O", 0.9315, 0.6743, 0.6234], ["Zn", 0.6968, 0.9511, 0.2702], ["O", 0.8742, 0.1561, 0.1478], ["N", 0.648, 0.1183, 0.6745], ["O", 0.512, 0.0117, 0.4893], ["Zn", 0.8614, 0.8463, 0.1559], ["Ti", 0.0503, 0.8566, 0.9298], ["O", 0.0276, 0.6845, 0.988], ["O", 0.4617, 0.2662, 0.2948], ["Ti", 0.9577, 0.0979, 0.0131], ["Ti", 0.7141, 0.1641, 0.8207], ["Ti", 0.3592, 0.4309, 0.9698], ["Zn", 0.0457, 0.7971, 0.6437], ["O", 0.6229, 0.3619, 0.6459], ["Ti", 0.3213, 0.8375, 0.7703], ["N", 0.8101, 0.0399, 0.8841], ["O", 0.9846, 0.4246, 0.7426], ["Zn", 0.5402, 0.3963, 0.7859], ["Ti", 0.5426, 0.6599, 0.6706], ["Ti", 0.2393, 0.7582, 0.4753], ["O", 0.5004, 0.4241, 0.0406], ["Ti", 0.432, 0.9966, 0.9925], ["O", 0.9457, 0.2322, 0.9128], ["O", 0.6905, 0.7906, 0.8431], ["O", 0.6794, 0.2919, 0.1596], ["O", 0.4049, 0.7149, 0.4161], ["O", 0.965, 0.8267, 0.7979], ["O", 0.2111, 0.8132, 0.6269], ["O", 0.9703, 0.1058, 0.6894], ["N", 0.7127, 0.6031, 0.6641], ["O", 0.3092, 0.0517, 0.9232], ["O", 0.6894, 0.8816, 0.105], ["O", 0.9045, 0.3131, 0.3108], ["O", 0.3546, 0.4956, 0.334], ["O", 0.6898, 0.1129, 0.3197], ["Ti", 0.9864, 0.2682, 0.7649], ["O", 0.3056, 0.5813, 0.9871], ["Zn", 0.1203, 0.1799, 0.2413], ["Zn", 0.9628, 0.8474, 0.3937], ["Zn", 0.7881, 0.6227, 0.3145], ["O", 0.2753, 0.0971, 0.2321], ["O", 0.0494, 0.2732, 0.5739], ["Zn", 0.6942, 0.9269, 0.942], ["Zn", 0.3474, 0.0345, 0.5439], ["O", 0.854, 0.1717, 0.4896], ["O", 0.5543, 0.5844, 0.8355], ["O", 0.1959, 0.1074, 0.5575], ["O", 0.323, 0.9061, 0.4224], ["O", 0.0448, 0.012, 0.8783], ["O", 0.6231, 0.5604, 0.4039], ["O", 0.8173, 0.7388, 0.4309], ["Ti", 0.4996, 0.8575, 0.4517], ["Ti", 0.8963, 0.5971, 0.0357], ["O", 0.1122, 0.7682, 0.3929], ["O", 0.9693, 0.9242, 0.0569], ["Zn", 0.4293, 0.6737, 0.9198], ["N", 0.8355, 0.4363, 0.5459], ["Ti", 0.7734, 0.753, 0.5824], ["O", 0.3908, 0.9547, 0.6934], ["Ti", 0.9063, 0.98, 0.7661], ["Ti", 0.8835, 0.5376, 0.6883], ["Zn", 0.1616, 0.6292, 0.9022], ["Ti", 0.6173, 0.2509, 0.3069], ["N", 0.5965, 0.7941, 0.5792], ["O", 0.0118, 0.9374, 0.5388], ["O", 0.3819, 0.6892, 0.7248], ["O", 0.8618, 0.5823, 0.8513], ["Ti", 0.7302, 0.2349, 0.5843], ["Zn", 0.3353, 0.9463, 0.2627], ["O", 0.5625, 0.0442, 0.9], ["Zn", 0.4829, 0.0914, 0.7514], ["Ti", 0.8359, 0.3567, 0.1758], ["O", 0.7227, 0.6093, 0.018]]}, "structure_after_r2scan": {"lattice_angstrom": [[11.486, -0.056, -0.106], [-0.056, 11.424, -0.146], [-0.106, -0.146, 11.142]], "sites_fractional": [["Ti", 0.8649, 0.1114, 0.3128], ["O", 0.0814, 0.1599, 0.0695], ["O", 0.8214, 0.2858, 0.71], ["O", 0.7498, 0.4777, 0.2212], ["O", 0.5848, 0.8376, 0.3242], ["O", 0.2478, 0.5914, 0.5167], ["Ti", 0.3407, 0.2277, 0.1916], ["Ti", 0.9531, 0.3552, 0.4657], ["O", 0.2849, 0.2994, 0.0415], ["Zn", 0.6482, 0.9667, 0.6108], ["O", 0.1556, 0.2505, 0.7984], ["O", 0.3743, 0.4151, 0.7981], ["Zn", 0.5472, 0.7956, 0.1496], ["Zn", 0.5625, 0.2401, 0.0235], ["O", 0.1971, 0.8074, 0.884], ["O", 0.5115, 0.6329, 0.1759], ["O", 0.276, 0.38, 0.5665], ["Zn", 0.6172, 0.5126, 0.1103], ["O", 0.4145, 0.9013, 0.1413], ["O", 0.8792, 0.6801, 0.1779], ["Ti", 0.709, 0.6414, 0.8587], ["Ti", 0.4732, 0.5966, 0.3316], ["O", 0.9229, 0.4434, 0.0695], ["O", 0.2204, 0.3108, 0.2978], ["Ti", 0.0345, 0.1003, 0.5356], ["Ti", 0.3057, 0.5357, 0.6623], ["O", 0.0291, 0.1224, 0.3676], ["N", 0.8689, 0.9527, 0.3021], ["O", 0.4321, 0.8298, 0.9137], ["O", 0.4892, 0.5444, 0.5832], ["O", 0.3861, 0.19, 0.6931], ["O", 0.1912, 0.5631, 0.7542], ["O", 0.6407, 0.2807, 0.8824], ["O", 0.4521, 0.1418, 0.0969], ["Ti", 0.2295, 0.432, 0.4117], ["Zn", 0.1959, 0.1621, 0.944], ["O", 0.663, 0.3212, 0.4323], ["O", 0.0719, 0.4515, 0.4204], ["O", 0.809, 0.9016, 0.6398], ["Ti", 0.666, 0.4759, 0.5321], ["Ti", 0.2486, 0.2471, 0.6613], ["O", 0.9319, 0.676, 0.6199], ["Zn", 0.6967, 0.9469, 0.2753], ["O", 0.8642, 0.1518, 0.1446], ["N", 0.6661, 0.1233, 0.6796], ["O", 0.5124, 0.0121, 0.4929], ["Zn", 0.8584, 0.8443, 0.1558], ["Ti", 0.0512, 0.8556, 0.9325], ["O", 0.0289, 0.6867, 0.9929], ["O", 0.4551, 0.2611, 0.3029], ["Ti", 0.9466, 0.0923, 0.0108], ["Ti", 0.7574, 0.1876, 0.8253], ["Ti", 0.3552, 0.4221, 0.964], ["Zn", 0.0512, 0.7956, 0.6428], ["O", 0.6205, 0.3645, 0.6399], ["Ti", 0.3269, 0.8411, 0.7829], ["N", 0.8104, 0.0339, 0.8815], ["O", 0.9908, 0.437, 0.7463], ["Zn", 0.5442, 0.3957, 0.7877], ["Ti", 0.5443, 0.663, 0.6706], ["Ti", 0.2393, 0.7557, 0.4769], ["O", 0.4991, 0.4131, 0.0289], ["Ti", 0.4254, 0.9938, 0.0034], ["O", 0.9171, 0.2307, 0.9013], ["O", 0.6805, 0.7888, 0.8374], ["O", 0.6733, 0.2845, 0.1535], ["O", 0.4008, 0.7174, 0.409], ["O", 0.9655, 0.8248, 0.7973], ["O", 0.2158, 0.8083, 0.6335], ["O", 0.9624, 0.1128, 0.6917], ["N", 0.7131, 0.6047, 0.6619], ["O", 0.299, 0.0324, 0.9243], ["O", 0.6883, 0.8781, 0.1045], ["O", 0.9061, 0.3156, 0.3037], ["O", 0.3579, 0.4932, 0.3265], ["O", 0.6864, 0.1096, 0.32], ["Ti", 0.9927, 0.2815, 0.7588], ["O", 0.3065, 0.5722, 0.9879], ["Zn", 0.1123, 0.1849, 0.2387], ["Zn", 0.9624, 0.8496, 0.3982], ["Zn", 0.7836, 0.6191, 0.3117], ["O", 0.2639, 0.0958, 0.2256], ["O", 0.0456, 0.2771, 0.5832], ["Zn", 0.6871, 0.9306, 0.9389], ["Zn", 0.3484, 0.034, 0.5578], ["O", 0.855, 0.1821, 0.4854], ["O", 0.5569, 0.5759, 0.8355], ["O", 0.1996, 0.1161, 0.5674], ["O", 0.3195, 0.9071, 0.4323], ["O", 0.0456, 0.013, 0.879], ["O", 0.6214, 0.5631, 0.3958], ["O", 0.8147, 0.7416, 0.4276], ["Ti", 0.4979, 0.8567, 0.4529], ["Ti", 0.8975, 0.5956, 0.0355], ["O", 0.1081, 0.7661, 0.3992], ["O", 0.9655, 0.9266, 0.059], ["Zn", 0.4335, 0.6629, 0.9256], ["N", 0.8352, 0.4473, 0.5346], ["Ti", 0.7715, 0.753, 0.5807], ["O", 0.4006, 0.9519, 0.7025], ["Ti", 0.9101, 0.9793, 0.7625], ["Ti", 0.8838, 0.5424, 0.6842], ["Zn", 0.1632, 0.631, 0.9092], ["Ti", 0.6104, 0.2445, 0.2998], ["N", 0.5973, 0.7935, 0.5784], ["O", 0.018, 0.9426, 0.5476], ["O", 0.3872, 0.6885, 0.7305], ["O", 0.8624, 0.5892, 0.8522], ["Ti", 0.7267, 0.2393, 0.5805], ["Zn", 0.3282, 0.9531, 0.2719], ["O", 0.554, 0.0386, 0.9139], ["Zn", 0.5074, 0.092, 0.7556], ["Ti", 0.8318, 0.3529, 0.1677], ["O", 0.7238, 0.6079, 0.0191]]}, "run_times": ["r²SCAN and HSE06 on the channel's crystal in our DFT code (4 atoms): 11 s on 16 vCPUs (Intel Xeon).", "melt, quench and vibrations of the glass with PET-MAD, 6 runs (114 atoms): 2,360 to 2,569 s each on 4 vCPUs (AMD EPYC).", "r²SCAN relaxation of the glass in our DFT code, 6 runs (114 atoms): 377 to 679 s each on 16 vCPUs (Intel Xeon).", "levels of the glass in our DFT code, once with HSE06 and twice with dielectric-dependent PBE0, 6 runs (114 atoms): 500 to 1,072 s each on 16 vCPUs (Intel Xeon).", "melt and quench of the insulator on the channel with PET-MAD, 10 runs (298 atoms): 1,181 to 2,015 s each on 16 vCPUs (AMD EPYC).", "r²SCAN relaxation of the stack in our DFT code, 10 runs (388 atoms): 506 to 1,009 s each on 16 vCPUs (Intel Xeon)."]}